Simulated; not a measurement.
{"formula": "BaMn(SO4)2", "space_group": "P321", "property": "band gap and magnetic moments under pressure", "method": {"name": "r²SCAN+U (U = 1.7 eV on Mn), from cells of slightly less and more volume with the shape and atoms relaxed, at 0 K", "program": "dft", "known_error": "In our tests of r²SCAN on nine mostly stiff crystals without moments, the gap's dE/d ln V was on average 1.0 eV from the measured one and its dE/dP 7 meV per GPa, though a soft crystal's error per GPa can be many times that, and those tests say nothing of a magnet's slopes."}, "notes": ["The remaining notes are on the crystal's structure and ground state.", "In our tests on oxides of divalent Mn or Ni, the gap in r²SCAN with a U was mostly too narrow, by up to 1.8 eV.", "r²SCAN+U can choose the wrong magnetic order, or give one to a crystal that really has none."], "caution": "Some of these results are doubtful; see the notes after them.", "structure": {"cell": {"a": 5.106, "c": 7.653}, "sites": [["Ba", "1a", 0, 0, 0], ["Mn", "1b", 0, 0, 0.5], ["S", "2d", "1/3", "2/3", 0.2519], ["O", "2d", "1/3", "2/3", 0.0582], ["O", "6g", 0.112, 0.7527, 0.3128]], "relaxed_in": "r²SCAN+U (U = 1.7 eV on Mn)", "starting_structure": "a calculated one, made by putting other elements into a structure from the Materials Project or the Crystallography Open Database and relaxing it with the learned potential PET-OMat"}, "values": {"gap_slope_with_pressure_meV_per_GPa": null, "gap_slope_with_log_volume_eV": null, "least_direct_gap_slope_with_log_volume_eV": -1.6, "log_moment_slope_with_log_volume": 0.0, "hydrostatic_bulk_modulus_GPa": 28.2}, "ground_state": {"method": "r²SCAN+U", "program": "dft", "energy_above_hull_meV_per_atom": 18, "band_gap_eV": 5.33, "magnetic_order": "ferromagnetic", "kind_of_order_is_decided_in_this_method": false}, "notes_on_the_results": {"notes": ["With 2% less and more volume (steps of 0.02 in ln V), and the shape and atoms relaxed, in the same magnetic order, the pressure changes by +0.60 and −0.53 GPa, which is a bulk modulus of 28.2 GPa. Each 1% of volume changes a by 0.52% and c by −0.05%.", "The r²SCAN+U gap changes by +20 meV when squeezed and by −81 meV when stretched. Those make no single slope, as the top of the valence bands moves to another k-point when squeezed. The squeezed side alone gives a dE/d ln V of −1.02 eV and the stretched side −4.06, and neither counts as a result.", "The least direct gap changes by +33 meV when squeezed and by −31 meV when stretched, so its dE/d ln V is −1.60 eV and its dE/dP is 56.6 meV per GPa.", "The integral of the spin density's size, which is 0.42 μB per atom, changes by −0.01% when squeezed and by +0.01% when stretched, so d ln m/d ln V is 0.00. The net moment doesn't change.", "The remaining notes are on the crystal's structure and ground state.", "The magnetic order is undecided, since the lowest states are too close to rank with confidence.", "The gap depends on the order: in r²SCAN+U and on the same k-points, another state, with opposed spins and no net moment, has a gap that is 0.10 eV wider."]}, "run_times": {"this_property": ["r²SCAN+U relaxation in a fixed cell, 7 runs (12 atoms, 288 k-points, spin-polarised): from 14 s to 38 s (both of those: 4 steps) on 16 vCPUs, summing to 3.0 min.", "r²SCAN+U single point with band energies, 3 runs (12 atoms, 288 k-points, spin-polarised): from 8 s (bands at 25 k-points) to 9 s (bands at 26 k-points) on 16 vCPUs (AMD EPYC), summing to 26 s.", "Together these used 55 vCPU-minutes."]}}